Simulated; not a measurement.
{"title": "A matched pair for the selective deposition of HfO₂: HfCp(NMe₂)₃, with no inhibitor, on Cu(111) and on Ta₂O₅", "precursor": "HfCp(NMe₂)₃ [(cyclopentadienyl)tris(dimethylamido)hafnium]", "series": ["Selective deposition: each precursor, with no inhibitor, on two surfaces. The first is bare Cu(111), and the second is amorphous Ta₂O₅ with 4.7 OH per nm²", "Selective deposition: HfCp(NMe₂)₃ [(cyclopentadienyl)tris(dimethylamido)hafnium], with no inhibitor, on two surfaces. The first is bare Cu(111), and the second is each member in turn"], "method": "Plane-wave PAW DFT, on periodic slabs. Learned potentials quenched any glass and proposed the poses and paths, and r²SCAN+rVV10 refined the lowest, so it gives the structures, bond lengths and charges. The other functionals' energies are single points on those structures, with hybrids only where the slab has a gap. A lower pose or path may exist, and only a few sorts of first reaction were searched.", "known_errors": "Such calculations failed our test of whether they predict a measured selectivity. A kinetic rule, which we fixed beforehand, turned their energies into a call of growth on one surface, on the other, or with no selectivity. It was right for 22 of 50 published cases (44%), where always saying “no selectivity” is right for 25. Of the 25 selective cases it got 6 and had 3 backwards, and it called 9 of the other 25 selective. Where all the functionals agreed it was right for 19 of 38. On 24 further cases it got 11, as does that same guess. This tests the slabs, the energies and that rule together, and says nothing of any one energy's accuracy. The simpler comparisons of rates that are given here weren't tested themselves, and neither they nor the methods' agreement should be read as a forecast of whether or where a film grows. Each surface is one small, ideal patch, which is taken to stay as it is. A rate is that of the most reactive site that was found, however scarce, so a face with few such sites can seem as reactive as one with many. Steps, grain boundaries, dirt, later reactions, the precursor's decomposition in the gas and the growth of nuclei are left out, so a ratio of first steps' rates isn't a film's selectivity. This method's transition states missed our check against measurements: r²SCAN+rVV10 put 18 of 19, mostly of small molecules on silicon and metals, lower against the gas than experiments do, and was off by 0.38 eV on average (76% of their mean size, or 3.7 decades in a rate at 250 °C), and rev-vdW-DF2 by 0.30 eV (59%). A second check judged r²SCAN+rVV10's mean errors by pass marks that we fixed beforehand. Its measurements are mostly of small molecules, and its desorptions mostly of weakly bound ones, near 200 K. The 55 free-energy barriers to desorption from metals were 22% off, mostly too high, which passes, but is no better than guessing one value for all (rev-vdW-DF2 was 30% off, mostly too low, and misses). Without Au and Ag r²SCAN+rVV10's error is 32%, which would miss. The 31 on bare oxides and graphite were 18% off, which passes (rev-vdW-DF2 was 29% off, and misses). The 20 prefactors of desorption were 1.5 decades off, mostly too high, which only just passes, but is no better than guessing one value for all. The 16 free-energy barriers to a first reaction on metals were 26% off, mostly too low, which misses (rev-vdW-DF2 was 26% off, mostly too low, and misses). The 14 free-energy barriers to a layer's decomposition on metals were 51% off, mostly too high, which misses, and is no better than guessing one value for all (rev-vdW-DF2 was 50% off, and misses). The worst was four times too high, in a perfect layer that left its fragments no free site, and 3 more layers gave no value. The 10 chances that a precursor reacts at a collision were 4.2 decades off, too high in 8, which misses, and is no better than guessing one value for all (rev-vdW-DF2 was 4.0 decades off, too high in 8, and misses). About half of those references are our estimates from the dose that saturates a face, whereas the calculation is for its best site. The 12 chances that H₂ or CH₄ reacts at a collision with a metal were 1.6 decades off, too high in 12, which passes (rev-vdW-DF2 was 1.0 decades off, too high in 10, and passes). The 43 full layers' densities were 27% off, which misses. On metals the outcome was right for 42 of 43 molecules that react on heating, and 18 of 27 that leave whole, which misses. Another 5 of its slowest cases hadn't ended. No rate was checked for a precursor of Mo, Ru or Hf, on a native oxide, or for any precursor on a layer. The Ta₂O₅ slab isn't in its lowest form. The values here count from the slab as it was prepared, unless they say otherwise.", "definitions": "Energies are electronic ones, in eV, with no zero-point term. A binding energy, a top and a reaction energy count from the surface and the molecule apart, and are negative where they lie lower. A reaction's top is its highest saddle, or what stands in for one, and its products may lie higher still. Its barrier is that top above the whole molecule's bound state, as it's given. No barrier was searched between that state and the gas or a path's start, so the desorption barrier is taken as the binding's size. A reaction's values are those of the site where its path was followed, and its product may lie lower at another. A table of the fastest reaction's rates takes each method's own fastest at each temperature. A star marks what is bound to the surface, and ·H a molecule or ligand that has taken up a hydrogen.", "rates": {"about": "Rates are by transition-state theory, from each named method's energies on r²SCAN+rVV10's structures, with a value for each temperature. The spread is the range of the methods' logarithms. rev-vdW-DF2 and optB88-vdW are close kin, so their agreement shows little. Gases are ideal, with their translation, rigid rotation, symmetry number and spin. Calculated vibrations are r²SCAN+rVV10's harmonic ones, of the whole molecule and of the surface's light atoms that it engages. A small imaginary one counts as real, and any under 50 cm⁻¹ is raised to that. Estimated vibrations come from a rule of ours, which turns a gas's rigid motions into soft vibrations and is fitted to calculated ones, so their prefactors are only typical ones. On 919 calculated states, most of them outside that fit, it misses the free energy's thermal part by 12% on average (about 13-fold in a rate at 280 °C), and by far more with bulky ligands, so it's shifted to match a like calculated state where there is one. Every site is taken to cover 0.2 nm², to match the calculated one, to ignore its neighbours and to trap each molecule that strikes it while it's empty. Desorption follows from that by detailed balance. “At once” marks a constant over kT/h, about 10¹³ s⁻¹, where this theory fails and no spread is given. A reaction's rate is how fast an unreacted site is converted for good, if that were its only reaction. A product can fall back until its by-product leaves, or until a further step uses it up, which is assumed to take a second. Only the time that a site spends unreacted is counted, so a rate can exceed that step's. A reaction with no barrier, whose product lies below the bound molecule, is taken straight from the gas, with no wait as that molecule, so its rate is an upper limit. An H atom that splits off an arriving molecule on a metal is assumed not to return. The rate includes the wait for a molecule, so it can't exceed the collisions, and methods that all reach that limit may still differ on the barrier. Tunnelling, other conformers and a weakly bound molecule's free gliding are left out, so the spread isn't the whole error. These are single steps on an ideal face, and not rates of growth.", "celsius": [150, 250, 350], "pressures_Pa": {"precursor": 10}}, "surfaces": {"Cu(111)": {"is": "bare Cu(111)", "work_function_eV": {"r²SCAN+rVV10": 4.93}}, "Ta₂O₅": {"is": "amorphous Ta₂O₅ with 4.7 OH per nm²", "note": "This is one patch of 1.3 nm² of one glass, whose sites differ from each other and from other patches'.", "slab's_band_edges_from_the_vacuum_eV": {"r²SCAN+rVV10": {"highest_filled": -6.63, "lowest_empty": -2.87}, "HSE06-D3(BJ)": {"highest_filled": -7.41, "lowest_empty": -2.54}}}}, "precursor_on_the_clean_surfaces": {"Cu(111)": {"cell": "0.88 nm², 64 atoms before the gas, 4×4 k-points and 510 eV", "doubts": ["Some of these results are doubtful; see the notes after them."], "whole_molecule": {"held_by": "3 bonds between its N and the face's Cu and 3 bonds between its Hf and the face's Cu", "shortest_distances_Å": {"its N to the face's Cu": 2.24, "its Hf to the face's Cu": 3.09}, "its_most_stretched_bond": "Hf–N, by 4%", "bader_charge_of_the_bound_molecule_e": 0.0, "binding_energy_eV": {"r²SCAN+rVV10": -1.37, "rev-vdW-DF2": -0.8, "optB88-vdW": -1.01, "spread": "0.57 eV (42%)"}, "vibrations": "calculated", "desorption": {"log10_prefactor_per_second_at_250_C": 21.4, "log10_rate_constant_per_second": {"r²SCAN+rVV10": [5.9, 8.9, 10.8], "rev-vdW-DF2": [12.6, "at once", "at once"], "optB88-vdW": [10.1, 12.3, "at once"], "spread": [6.7, null, null]}}}, "fastest_reaction_by_r²SCAN+rVV10_at_250_C": {"equation": "HfCp(NMe₂)₃ → C₁₁H₂₂HfN₃* + H*, by C–H scission", "doubts": ["Some of these results are doubtful; see the notes after them."], "sort": "scission of one of its C–H bonds", "lengths_at_its_top_Å": {"C–H, parting": 1.83}, "bader_charge_of_the_gas's_atoms_at_its_end_e": 0.03, "barrier_eV": {"r²SCAN+rVV10": 0.72, "rev-vdW-DF2": 0.46, "optB88-vdW": 0.47, "spread": "0.26 eV (36%)"}, "top_eV": {"r²SCAN+rVV10": -0.64, "rev-vdW-DF2": -0.34, "optB88-vdW": -0.53, "spread": "0.30 eV (47%)"}, "reaction_energy_eV": {"r²SCAN+rVV10": -0.87, "rev-vdW-DF2": -0.5, "optB88-vdW": -0.7, "spread": "0.37 eV (43%)"}, "vibrations": "calculated", "log10_prefactor_per_second_at_250_C": 15.0, "notes_on_the_results": {"doubts": ["By r²SCAN+rVV10 at 250 °C its H could return within a second, so its rate holds only if that H is carried off."]}}, "log10_rate_of_the_fastest_reaction_per_site_per_second": {"r²SCAN+rVV10": [4.1, 3.9, 3.3], "rev-vdW-DF2": [2.5, 1.6, 0.9], "optB88-vdW": [4.0, 3.3, 2.5], "spread": [1.6, 2.3, 2.4]}, "other_reactions": [{"equation": "HfCp(NMe₂)₃ → Hf(C₅H₅)(NMe₂)₂* + NMe₂*", "doubts": ["Some of these results are doubtful; see the notes after them."], "r²SCAN+rVV10": {"top_eV": -0.77, "reaction_energy_eV": -1.3}, "notes_on_the_results": {"doubts": ["At 250 °C its product mostly falls back.", "On its path the molecule comes near its periodic image, so the values include that contact."]}}, {"equation": "HfCp(NMe₂)₃ → Hf(NMe₂)₃* + C₅H₅*", "doubts": ["Some of these results are doubtful; see the notes after them."], "r²SCAN+rVV10": {"top_eV": -0.23, "reaction_energy_eV": -1.75}, "notes_on_the_results": {"doubts": ["Another proposed path, which might be lower, came to nothing in DFT.", "On its path the molecule comes near its periodic image, so the values include that contact.", "Its reaction energy is that of a lower form of the product, to which no way was calculated."]}}], "notes_on_the_results": {"doubts": ["The bound molecule comes within 2.3 Å of its periodic image, so its energy includes that contact."]}}, "Ta₂O₅": {"cell": "1.27 nm², 102 atoms before the gas, 1×1 k-points and 540 eV", "whole_molecule": {"held_by": "1 bond between its N and the face's Ta and 1 bond between its Hf and the face's O", "shortest_distances_Å": {"its N to the face's Ta": 2.14, "its Hf to the face's O": 2.2}, "its_most_stretched_bond": "Hf–N, by 14%", "bader_charge_of_the_bound_molecule_e": 0.21, "binding_energy_eV": {"r²SCAN+rVV10": -2.04, "rev-vdW-DF2": -1.69, "optB88-vdW": -2.04, "HSE06-D3(BJ)": -2.1, "ωB97M-V": -2.21, "spread": "0.52 eV (25%)"}, "vibrations": "calculated", "desorption": {"log10_prefactor_per_second_at_250_C": 21.9, "log10_rate_constant_per_second": {"r²SCAN+rVV10": [-0.4, 3.9, 6.8], "rev-vdW-DF2": [3.8, 7.3, 9.6], "optB88-vdW": [-0.4, 3.9, 6.8], "HSE06-D3(BJ)": [-1.1, 3.3, 6.3], "ωB97M-V": [-2.4, 2.2, 5.4], "spread": [6.2, 5.1, 4.2]}}}, "fastest_reaction_by_r²SCAN+rVV10_at_250_C": {"equation": "O–H* + HfCp(NMe₂)₃ → O–Hf(C₅H₅)(NMe₂)₂* + HNMe₂", "doubts": ["Some of these results are doubtful; see the notes after them."], "sort": "exchange of its NMe₂ with the face's O–H", "reaction_energy_with_the_by_product_in_the_gas_eV": {"r²SCAN+rVV10": -1.79, "rev-vdW-DF2": -1.63, "optB88-vdW": -1.82, "HSE06-D3(BJ)": -1.96, "ωB97M-V": -1.84, "spread": "0.33 eV (18%)"}, "the_same_with_the_product_settled_to_a_lower_form_which_the_rates_do_not_use_eV": {"r²SCAN+rVV10": -1.93, "rev-vdW-DF2": -1.71, "optB88-vdW": -1.93, "HSE06-D3(BJ)": -2.08, "ωB97M-V": -1.98, "spread": "0.37 eV (19%)"}, "desorption_barrier_of_the_by_product_eV": {"r²SCAN+rVV10": 0.98, "rev-vdW-DF2": 0.82, "optB88-vdW": 0.99, "HSE06-D3(BJ)": 0.88, "ωB97M-V": 1.06, "spread": "0.24 eV (24%)"}, "vibrations": "calculated", "notes_on_the_results": {"doubts": ["No barrier was found on the path to its product, so its rate is an upper limit."]}}, "log10_rate_of_the_fastest_reaction_per_site_per_second": {"r²SCAN+rVV10": [4.1, 4.1, 4.0], "rev-vdW-DF2": [4.1, 4.1, 4.0], "optB88-vdW": [4.1, 4.1, 4.0], "HSE06-D3(BJ)": [4.1, 4.1, 4.0], "ωB97M-V": [4.1, 4.1, 4.0], "spread": [0.0, 0.0, 0.0]}, "other_reactions": [{"equation": "HfCp(NMe₂)₃ → Hf(C₅H₅)(NMe₂)₂* + NMe₂*", "r²SCAN+rVV10": {"top_eV": -1.7, "reaction_energy_eV": -2.01}, "notes_on_the_results": {"doubts": ["At 250 °C its product mostly falls back."]}}]}}, "comparison": {"about": "These are calculated steps on ideal slabs, and no forecast of whether or where a film grows, even where the methods agree. A rule that we built on such steps called 22 of 50 published cases of selective deposition rightly (44%), where always saying “no selectivity” gets 25. What follows comes from the same states as the rates above. The precursor's uptake is how often an empty site gains it for at least a second. Where the bound molecule stays that long, every collision is assumed to count, less any that a calculated saddle before that state turns back. Otherwise it's the collisions times the chance of its likeliest reaction that leaves its central atom there. It has a range where a product can fall back or carry that atom off, or where the whole molecule, if it ignored its neighbours, would fill most sites but leaves within a second, as the further step that uses that state up takes a second or no time. Where r²SCAN+rVV10 has a by-product leave within that second, its calculated exit is the further step, and gives no range.", "log10_of_the_precursor's_uptake_on_Cu(111)_over_that_on_Ta₂O₅": {"r²SCAN+rVV10": [0.0, -0.1, -0.8], "rev-vdW-DF2": [-1.6, -2.5, -3.1], "optB88-vdW": [-0.1, -0.8, -1.6], "spread": [1.6, 2.4, 2.3]}, "at_250_C": "By r²SCAN+rVV10, on Cu(111) the precursor is taken up by reacting (HfCp(NMe₂)₃ → C₁₁H₂₂HfN₃* + H*, by C–H scission), at about 10^4 s⁻¹. On Cu(111) that holds only if the H that it loses doesn't return, which is unlikely unless it reacts further, as the step is uphill in free energy even with that H gone as H₂. On Ta₂O₅ the precursor is taken up by reacting (O–H* + HfCp(NMe₂)₃ → O–Hf(C₅H₅)(NMe₂)₂* + HNMe₂), at about 10^4 s⁻¹. On Ta₂O₅ DFT didn't search for a barrier on the way to that path's start, so the rate may be too high. Its calculated uptake is within tenfold on the two by r²SCAN+rVV10 and optB88-vdW, but at least tenfold faster on Ta₂O₅ by rev-vdW-DF2. It's over 1 s⁻¹ on both by all 3 methods."}}